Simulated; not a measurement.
{"formula": "MgMn2Se3", "space_group": "Immm", "property": "effective masses", "method": {"name": "r²SCAN without spin–orbit coupling or phonons, as the bare bands' conductivity masses, averaged over each edge's carriers at 300 K", "program": "The DFT code and BoltzTraP2 26.3.1", "known_error": "We have no test on magnets, whose masses depend strongly on the functional."}, "notes": ["A carrier's mass is the harmonic mean over directions.", "The distance to the next band is the least at one k-point, among the states within 0.1 eV of the edge.", "The masses are averaged over magnetic domains.", "The moments are held in their order, which a real crystal may have lost at 300 K. Another order, even of nearly the same energy, can halve or double a heavy mass.", "The remaining notes are on the crystal's structure and ground state.", "A non-collinear magnetic order, of which none was calculated, may be lower.", "r²SCAN can choose the wrong magnetic order, or give one to a crystal that really has none."], "caution": "The crystal's structure or ground state is in some doubt; see the notes after the results.", "structure": {"cell": {"a": 3.851, "b": 5.444, "c": 11.544}, "sites": [["Mg", "2a", 0, 0, 0], ["Mn", "4i", 0, 0, 0.3334], ["Se", "2d", 0.5, 0, 0.5], ["Se", "4j", 0.5, 0, 0.1676]], "relaxed_in": "r²SCAN", "starting_structure": "a calculated one from the Alexandria database"}, "values": {"electron_mass_mₑ": 1.0, "electron_masses_by_direction_mₑ": {"along a": 0.67, "along c": 0.82, "along b": 4.2}, "electron_density_of_states_mass_mₑ": 1.1, "effective_density_of_conduction_states_at_300_K_per_cm3": 2.9e+19, "distance_to_the_next_conduction_band_of_its_spin_eV": 0.26, "hole_mass_mₑ": 0.59, "hole_masses_by_direction_mₑ": {"along b": 0.31, "along a": 0.9, "along c": 1.2}, "hole_density_of_states_mass_mₑ": 1.4, "effective_density_of_valence_states_at_300_K_per_cm3": 4.3e+19, "distance_to_the_next_valence_band_of_its_spin_eV": 0.0}, "ground_state": {"method": "r²SCAN", "program": "dft", "energy_above_hull_meV_per_atom": 36, "magnetic_order": "antiferromagnetic"}, "notes_on_the_results": {"notes": ["The magnetic cell is twice as large as the crystal's primitive cell. That folds the bands, so the next band can be the same one, brought from another wavevector.", "The remaining notes are on the crystal's structure and ground state.", "In its magnetic order, a distortion shifts atoms by up to 0.02 Å, which is averaged out in the structure that is given.", "Without a U, the gap in r²SCAN of a compound with moments on an open d shell can be several times too narrow."]}, "run_times": {"this_property": ["r²SCAN single point with band energies, 6 runs (12 atoms, 180 k-points, spin-polarised): from 11 s (bands at 1 k-point) to 39 s (bands at 320 k-points) on 16 vCPUs (AMD EPYC), summing to 2.8 min.", "BoltzTraP2, band interpolation and Boltzmann transport (12 atoms, 12 bands, 598 irreducible k-points): 11 s on 4 vCPUs (AMD EPYC).", "Together these used 45 vCPU-minutes."]}}